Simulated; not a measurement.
{"formula": "NiMn3O8", "space_group": "R-3m", "property": "relaxed structure and formation energy", "method": {"name": "r²SCAN+U+rVV10 (U = 2.4 eV on Ni and 1.7 eV on Mn)", "program": "dft", "known_error": "On oxides and halides with a U in our tests, it missed measured formation enthalpies by 0.03 eV per atom and volumes by 2% on average. Its competing phases and elements may have used any of our builds. Put on one zero, their energies agreed within 0.13 meV per atom in nine of ten, but about one magnetic run in fifty ended in another state."}, "notes": ["A learned potential took the relaxation's first steps, and DFT finished it. No distortion of lower symmetry was looked for, except any that an order of spins or orbitals brings, so the crystal may be unstable against one.", "The hull is built from a list of measured and predicted phases of these elements, in the same method. Most of those were relaxed by a learned potential and then loosely by DFT, which in a few left the potential's cell as it was.", "The energies of the metals with a U, and of O₂, F₂ and Cl₂, each have a shift that is fitted to measured formation enthalpies.", "A label such as O1 counts that element's sites, in the structure's order.", "The formation energy is relative to Ni's fitted energy, Mn's fitted energy and O₂'s fitted energy.", "The relaxed crystal is itself among the listed phases, one from the Materials Project.", "In our tests on oxides, the gap in r²SCAN with a U missed measured ones by 0.5 eV on average, and was about as often too wide as too narrow.", "r²SCAN+U+rVV10 can choose the wrong magnetic order, or give one to a crystal that really has none."], "caution": "Some of these results are doubtful; see the notes after them.", "structure": {"cell": {"a": 5.685, "c": 13.224}, "sites": [["Ni", "3a", 0, 0, 0], ["Mn", "9e", 0.5, 0, 0], ["O", "6c", 0, 0, 0.2618], ["O", "18h", 0.1645, 0.8355, 0.0715]], "relaxed_in": "r²SCAN+U+rVV10 (U = 2.4 eV on Ni and 1.7 eV on Mn)", "before_relaxation": {"source": "a calculated one from the Alexandria database", "space_group": "R-3m", "cell": {"a": 5.81, "c": 14.658}, "sites": [["Ni", "3a", 0, 0, 0], ["Mn", "9e", 0.5, 0, 0], ["O", "6c", 0, 0, 0.2678], ["O", "18h", 0.1643, 0.8357, 0.0651]]}}, "values": {"formation_energy_eV_per_atom": -1.484, "energy_above_hull_meV_per_atom": 130, "band_gap_eV": 1.29, "gap_is_direct": false, "least_direct_gap_eV": 1.39, "density_g_per_cm3": 4.73, "volume_Å3_per_atom": 10.28, "magnetic_order": "ferromagnetic", "kind_of_order_is_decided_in_this_method": false, "net_moment_μB_per_formula_unit": 9.0, "dimensions_of_bonding": 2, "is_polar": false, "nearest_neighbours_Å": {"Ni–O": 1.88, "Mn–O": 1.89}, "neighbours": {"Ni": "6 O at 1.88 Å [NiO₆ octahedron, angles 83 to 97°]", "Mn": "6 O (2 at 1.89 and 4 at 1.90 Å) [MnO₆ octahedron, angles 82 to 98°]", "O1": "3 Mn at 1.89 Å", "O2": "1 Ni at 1.88 Å and 2 Mn at 1.90 Å"}, "shortest_distances_of_other_pairs_Å": {"Ni–Mn": 2.84, "Mn–Mn": 2.84}, "lowest_mixture_of_other_formulas": [{"formula": "MnO2", "space_group": "P4_2/mnm", "share_of_atoms": 0.5, "formation_energy_eV_per_atom": -1.849, "structure_is_from": "the Materials Project"}, {"formula": "NiMnO3", "space_group": "R-3", "share_of_atoms": 0.417, "formation_energy_eV_per_atom": -1.657, "structure_is_from": "the Materials Project"}, {"formula": "O2", "share_of_atoms": 0.083}], "energy_above_that_mixture_meV_per_atom": 130}, "notes_on_the_results": {"notes": ["Through its 6 O, Ni shares edges with 6 Mn. Through its 6 O, Mn shares edges with 2 Ni and 4 Mn.", "The strongest bonds, judged by their lengths, form layers, and the shortest contact between those is O–O at 2.99 Å.", "Another structure of this formula, one from the Materials Project in space group P4_332, lies 9 meV per atom above the crystal.", "The magnetic order is undecided, since the lowest states are too close to rank with confidence.", "The gap depends on the order: in r²SCAN+U+rVV10 and on the same k-points, another state, with opposed spins and no net moment, has a gap that is 0.21 eV wider.", "Occupations of the d shells' natural orbitals, out of 1 for each spin, with U = 1.7 eV on Mn and 2.4 eV on Ni: Ni, majority 1.00 × 2, 0.99, 0.59 × 2 and minority 1.00 × 3, 0.47 × 2; Mn, majority 0.99 × 3, 0.52, 0.51 and minority 0.33, 0.32, 0.11 × 2, 0.10.", "The band gap is indirect, from a point near k = (0.03, 0.33, 0.58) to the zone-boundary point k = (0, 0.5, 1). At their nearest, the two edges' k-points lie 0.28 Å⁻¹ apart. Both edges of the gap belong to the majority spin. The least direct gap within one spin lies at a point near k = (0, 0.45, 0.88). Here k is in the reciprocal axes of the conventional cell."]}, "run_times": {"relaxation_and_ground_state": ["The learned potential PET-OMat, first guess at the structure, which DFT may not use (12 atoms): 11 s on 4 vCPUs (Intel Xeon).", "r²SCAN+U+rVV10 single point, 10 runs: from 6 s (12 atoms, 80 k-points, light settings) to 16 s (12 atoms, 6×6×6 k-mesh, spin-polarised, light settings) on 4 vCPUs (AMD EPYC), summing to 1.8 min.", "r²SCAN+U+rVV10 single point, 10 runs (spin-polarised, light settings): from 7 s (24 atoms, 49 k-points) to 18 s (24 atoms, 108 k-points) on 16 vCPUs (AMD EPYC), summing to 1.9 min.", "r²SCAN+U+rVV10 relaxation, 8 runs (spin-polarised): from 8 s (12 atoms, 80 k-points, 2 steps) to 70 s (48 atoms, 100 k-points, 5 steps) on 16 vCPUs (AMD EPYC), summing to 2.6 min.", "r²SCAN+U+rVV10 single point with band energies, 3 runs (12 atoms, 400 k-points, spin-polarised): from 12 s (bands at 74 k-points) to 12 s (bands at 31 k-points) on 16 vCPUs (AMD EPYC), summing to 36 s.", "Together these used 91 vCPU-minutes."]}}